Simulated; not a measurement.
{"formula": "ScHf2Ag", "space_group": "Pmma", "property": "optical response and colour of a metal", "method": {"name": "r²SCAN", "program": "dft", "known_error": "In our tests on 21 metals, its reflectance near 633 nm missed the measured one by 4 percentage points in the median, but by 19 to 28 in copper, TiN and AuAl₂, and in an earlier test by 38 in VN."}, "notes": ["The spectrum is that of independent particles, without local fields or spin–orbit coupling. The free electrons' damping isn't calculated, but taken as 0.1 eV. The transitions between bands are smeared by 0.1 eV, and their lifetimes, which would smooth peaks and dips, are left out.", "A reflectance is a flat surface's at normal incidence, and the colour is that of its mirror reflection in daylight. They and ε are means over polarisations. The film is free-standing and has that mean ε, and the sunlight is AM1.5G. The sphere is far smaller than the wavelength, and a value for a range is a mean over photon energy.", "r²SCAN puts the filled d bands of Ag too high, so any transitions from them begin too low, in a true metal by some tenths of an eV.", "The lowest plasmon is taken as the first energy at which ε₁ rises through zero with an ε₂ under 2, or under 5 if that zero is sharp. The strongest peak of energy loss can lie far higher. Over 8 eV ε₁ often grazes zero, so the plasmon can be many eV wide, and another zero could have counted. Its energy hasn't been tested against measurement."], "structure": {"cell": {"a": 4.988, "b": 3.218, "c": 10.553}, "sites": [["Sc", "2e", 0.25, 0, 0.142], ["Hf", "2e", 0.25, 0, 0.6685], ["Hf", "2f", 0.25, 0.5, 0.4117], ["Ag", "2f", 0.25, 0.5, 0.906]], "relaxed_in": "r²SCAN", "starting_structure": "a calculated one from the Alexandria database"}, "values": {"unscreened_plasma_energy_of_free_electrons_eV": 3.14, "least_unscreened_plasma_energy_over_polarisations_eV": 2.54, "polarisation_of_plasmon_and_onset": "along b", "lowest_plasmon_eV": 14.09, "interband_onset_eV": null, "reflectance_percent": {"450 nm": 52, "550 nm": 54, "633 nm": 54, "650 nm": 54}, "permittivity_at_633_nm": {"ε1": 0.93, "ε2": 21}, "interband_ε2": {"0.5 eV": 65, "0.75 eV": 54, "1 eV": 35, "1.25 eV": 26, "1.5 eV": 21, "2 eV": 21, "3 eV": 13, "5 eV": 5.5}, "colour_CIELAB": {"L*": 79, "a*": 0, "b*": 2, "C*": 2}, "sunlight_absorbed_by_an_opaque_piece_percent": 42, "daylight_through_a_10_nm_film_percent": 23, "width_of_hyperbolic_range_eV": 0.0, "absorption_of_a_small_sphere_in_water_um2_per_um3": {"400 to 700 nm": 16, "700 to 1350 nm": 5.7}, "mean_interband_ε2_from_800_to_2500_nm": 39}, "ground_state": {"method": "r²SCAN", "program": "dft", "energy_above_hull_meV_per_atom": 43, "magnetic_order": "none"}, "notes_on_the_results": {"notes": ["The free electrons' plasma energy is 3.14 eV (3.3 along a, 3.5 along b and 2.5 along c). The plasmon is given for light polarised along b, where the crystal conducts best. That polarisation's ε₁ first rises through zero at 1.20 eV, but with an ε₂ of 21 that is too damped to count as a plasmon. The lowest zero that is sharp, or has little loss, is the plasmon at 14.09 eV.", "Up to 8 eV, the mean ε₂ of the transitions between bands has a local peak of 7.0 at 6.2 eV. For light polarised along b, the ε₂ of the transitions between bands is already over 1 at 0.3 eV, the lowest energy that is looked at, so no onset is given. A clear window, in which it stays under 1 just above the plasmon, is looked for only where the plasmon lies under 5 eV.", "At 633 nm, by axis, ε is 0.67 + 21i along a, 2.6 + 25i along b and −0.53 + 18i along c. Depending on the polarisation, it reflects 54% along a, 56% along b and 52% along c, a contrast of 3 points by the unrounded values.", "The absorption of a small sphere of it in water has no strong, clear peak between 0.5 and 5 eV, but rises to 72 μm² per μm³ by 5 eV. The sphere's plasmon needs ε₁ near −3.5 and a small ε₂.", "From 1.20 eV to 2.04 eV, ε₁ is negative for one polarisation and positive for another, and that is the widest of several such stretches. But to count as hyperbolic it has to be larger in size than ε₂ in both, and no such range is 0.05 eV wide. Within that stretch it comes nearest at 1.48 eV, where ε is −8.1 + 21i along a, 7.5 + 19i along b and −1.7 + 24i along c."]}, "run_times": {"this_property": ["r²SCAN single point with independent-particle optics (8 atoms, 360 k-points, 180-point k-mesh for the optics, 163 bands, k·p interpolation between the k-points): 1.7 min on 4 vCPUs (AMD EPYC)."]}}